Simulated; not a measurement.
{"formula": "Ba2CrHfO6", "space_group": "I4/mmm", "property": "band gap", "method": {"name": "HSE06, without phonons or spin–orbit coupling, but for the values that name the coupling", "program": "dft", "known_error": "In our tests on 44 magnetic insulators of 3d metals, HSE06 missed the measured gap, mostly an edge of absorption, by 0.7 eV on average, and was usually too wide."}, "notes": ["Whether the gap is direct is judged in the zone of the magnetic cell, which is twice as large as the crystal's primitive cell and folds its bands.", "HSE06 can hold up moments and open a false gap in a compound that is really a metal, as many with one d electron or a mixed valence are.", "That is with the moments along c, and is only an estimate, since a magnet's band edges may be other states in the two methods.", "The remaining notes are on the crystal's structure and ground state.", "r²SCAN+U can choose the wrong magnetic order, or give one to a crystal that really has none.", "With a U, an order of the d orbitals can distort a crystal far more than it really does."], "caution": "The crystal's structure or ground state is in some doubt; see the notes after the results.", "structure": {"cell": {"a": 5.681, "c": 8.184}, "sites": [["Ba", "4d", 0, 0.5, 0.25], ["Cr", "2a", 0, 0, 0], ["Hf", "2b", 0, 0, 0.5], ["O", "4e", 0, 0, 0.2463], ["O", "8h", 0.239, 0.239, 0]], "relaxed_in": "r²SCAN+U (U = 1 eV on Cr)", "starting_structure": "a calculated one from the Alexandria database"}, "values": {"band_gap_eV": 1.77, "gap_type": "direct", "least_direct_gap_eV": 1.77, "band_gap_with_spin_orbit_eV": 1.76, "sizes_of_the_largest_moments_within_atomic_spheres_μB": {"Cr": 1.71}}, "ground_state": {"method": "r²SCAN+U", "program": "dft", "energy_above_hull_meV_per_atom": 56, "band_gap_eV": 0.3, "band_gap_with_spin_orbit_eV": 0.29, "magnetic_order": "antiferromagnetic"}, "notes_on_the_results": {"notes": ["The gap with spin–orbit coupling is HSE06's, less the 0.01 eV that the coupling takes from the gap in r²SCAN+U on this structure.", "The coupling changes the ground state's gap by at most a third, and on average narrows its direct gaps by under a third of the least one, so the bands are taken not to be inverted by it.", "The remaining notes are on the crystal's structure and ground state.", "The crystal's relaxation began in space group Fm-3m with 10 atoms in the primitive cell, and didn't keep that symmetry.", "Against the structure on which the magnetic orders were first compared, the lowest one's relaxation strains the crystal by up to 1.3%."]}, "run_times": {"this_property": ["HSE06 single point with band energies, 2 runs (20 atoms, 32 k-points, spin-polarised): 34 s (bands at 1 k-point) and 61 s (bands at 3 k-points) on 16 vCPUs (Intel Xeon)."]}}